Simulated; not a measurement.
{"formula": "Y6PtI10", "space_group": "P-1", "property": "electric field gradients and quadrupole couplings", "method": {"name": "r²SCAN+rVV10", "program": "dft", "known_error": "In our tests on 74 crystals, 83 quadrupole couplings of various elements lay typically 10% from the measured ones, and within 25% four times in five, though small ones can be far off."}, "notes": ["The gradients are for atoms at rest. Vzz is the tensor's principal value of largest size. A coupling is the size of eQVzz/h, for the isotope's tabulated quadrupole moment Q (Stone, IAEA, INDC(NDS)-0833, 2021). A site's number counts its element's sites in the structure's order.", "Spin–orbit coupling is left out, which can move the gradients at and beside Pt and I. In our tests it moved some heavy elements' by next to nothing, and Bi's in Bi₂Se₃ by over half."], "caution": "Some of these results are doubtful; see the notes after them.", "structure": {"cell": {"a": 7.602, "b": 9.576, "c": 9.594, "alpha": 107.6, "beta": 97.14, "gamma": 105.14}, "sites": [["Y", "2i", 0.0272, 0.7082, 0.9114], ["Y", "2i", 0.1152, 0.039, 0.7539], ["Y", "2i", 0.3566, 0.1293, 0.169], ["Pt", "1a", 0, 0, 0], ["I", "2i", 0.0881, 0.3733, 0.8149], ["I", "2i", 0.2117, 0.732, 0.6416], ["I", "2i", 0.2698, 0.0903, 0.4679], ["I", "2i", 0.3657, 0.4629, 0.2773], ["I", "2i", 0.4512, 0.8119, 0.0941]], "relaxed_in": "r²SCAN+rVV10", "starting_structure": "a calculated one from the Materials Project"}, "values": {"sites": {"Y1": {"Vzz_1e21_V_per_m2": -7.59, "asymmetry": 0.21}, "Y2": {"Vzz_1e21_V_per_m2": -8.42, "asymmetry": 0.22}, "Y3": {"Vzz_1e21_V_per_m2": -8.9, "asymmetry": 0.48}, "Pt": {"Vzz_1e21_V_per_m2": null}, "I1": {"Vzz_1e21_V_per_m2": -18.4, "asymmetry": 0.89, "Vzz_axis": "at 88° to its shortest bond (to Y)", "isotope": "127I", "quadrupole_coupling_size_MHz": 305, "highest_NQR_line_MHz": 82.3}, "I2": {"Vzz_1e21_V_per_m2": 4.85, "asymmetry": 0.27, "Vzz_axis": "at 62° to its shortest bond (to Y)", "isotope": "127I", "quadrupole_coupling_size_MHz": 80.8, "highest_NQR_line_MHz": 23.9}, "I3": {"Vzz_1e21_V_per_m2": -18.6, "asymmetry": 0.86, "Vzz_axis": "at 88° to its shortest bond (to Y)", "isotope": "127I", "quadrupole_coupling_size_MHz": 309, "highest_NQR_line_MHz": 83.6}, "I4": {"Vzz_1e21_V_per_m2": -10.4, "asymmetry": 0.33, "Vzz_axis": "at 90° to its shortest bond (to Y)", "isotope": "127I", "quadrupole_coupling_size_MHz": 172, "highest_NQR_line_MHz": 50.6}, "I5": {"Vzz_1e21_V_per_m2": 8.68, "asymmetry": 0.22, "Vzz_axis": "towards a neighbouring Y", "isotope": "127I", "quadrupole_coupling_size_MHz": 144, "highest_NQR_line_MHz": 42.9}}}, "ground_state": {"method": "r²SCAN+rVV10", "program": "dft", "energy_above_hull_meV_per_atom": 0, "magnetic_order": "none"}, "notes_on_the_results": {"notes": ["In 10²¹ V/m², Vzz comes out as −3.94 (asymmetry 0.22) at Pt. That isn't given as a value, since it's what is left of large parts that cancel, on which our codes have disagreed.", "By Löwdin's projections, I1's p orbital along the axis of Vzz holds 1.88 electrons, and the two across it 1.75 each on average; I3's p orbital along the axis of Vzz holds 1.87 electrons, and the two across it 1.74 each on average; I4's p orbital along the axis of Vzz holds 1.85 electrons, and the two across it 1.75 each on average. These counts move charge from anions to cations, so they compare only between sites with like neighbours, and to about 0.03 electron. In our tests an imbalance of under 0.2 electron followed the gradient poorly.", "Where the asymmetry is near 1, Vzz's sign and axis say little.", "The remaining notes are on the crystal's structure and ground state.", "In our tests on compounds of Rh, Ir, Pd, Pt or Au with oxygen or a halogen, so narrow a gap in r²SCAN+rVV10 was typically 45 to 65% narrower than HSE06's, which may itself be too wide."]}, "run_times": {"this_property": ["r²SCAN+rVV10 single point with electric field gradients (17 atoms, 80 k-points): 33 s on 16 vCPUs (AMD EPYC).", "r²SCAN+rVV10 single point (17 atoms, 80 k-points): 40 s on 16 vCPUs (AMD EPYC).", "Together these used 19 vCPU-minutes."]}}